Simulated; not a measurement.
{"formula": "LiAuAl", "space_group": "P6_3/mmc", "property": "relaxed structure and formation energy", "method": {"name": "r²SCAN", "program": "our DFT code", "known_error": "On alloys and other crystals with few anions or none in our tests, it missed measured formation enthalpies by 0.05 eV per atom and volumes by 1.5% on average. Its competing phases and elements may have used any of our builds. Put on one zero, their energies agreed within 0.13 meV per atom in nine of ten, but about one magnetic run in fifty ended in another state."}, "notes": ["A learned potential took the relaxation's first steps, and DFT finished it. No distortion of lower symmetry was looked for, except any that an order of spins or orbitals brings, so the crystal may be unstable against one.", "The values with spin–orbit coupling rest on a further run, with no atom moved. All the others leave it out. In our tests on six compounds, our DFT code and VASP differed by 0.01 eV per atom on average in the coupling's effect on the formation energy.", "The hull is built from a list of measured and predicted phases of these elements, in the same method. Most of those were relaxed by a learned potential and then loosely by DFT, which in a few left the potential's cell as it was.", "In our tests the cohesive energies of 22 transition metals missed by 0.4 eV per atom on average, and a compound carries its elements' errors in proportion.", "The states at the Fermi level are averaged over about 0.1 eV.", "The formation energy is relative to bcc Li, fcc Au and fcc Al."], "caution": "Some of these results are doubtful; see the notes after them.", "structure": {"cell": {"a": 4.458, "c": 5.469}, "sites": [["Li", "2a", 0, 0, 0], ["Au", "2c", "1/3", "2/3", 0.25], ["Al", "2d", "1/3", "2/3", 0.75]], "relaxed_in": "r²SCAN", "before_relaxation": {"source": "a calculated one from the Open Quantum Materials Database", "space_group": "P6_3/mmc", "cell": {"a": 4.483, "c": 5.502}, "sites": [["Li", "2a", 0, 0, 0], ["Au", "2c", "1/3", "2/3", 0.25], ["Al", "2d", "1/3", "2/3", 0.75]]}}, "values": {"formation_energy_eV_per_atom": -0.545, "energy_above_hull_meV_per_atom": 0, "cohesive_energy_eV_per_atom": 3.41, "band_gap_eV": 0.0, "states_at_fermi_level_per_eV_per_atom": 0.27, "unenhanced_sommerfeld_coefficient_mJ_per_K2_per_mol_of_atoms": 0.62, "density_g_per_cm3": 8.15, "volume_Å3_per_atom": 15.69, "magnetic_order": "none", "formation_energy_with_spin_orbit_eV_per_atom": -0.564, "band_gap_with_spin_orbit_eV": 0.0, "states_at_fermi_level_with_spin_orbit_per_eV_per_atom": 0.27, "dimensions_of_bonding": 3, "is_polar": false, "nearest_neighbours_Å": {"Au–Al": 2.57, "Li–Li": 2.73}, "neighbours": {"Li": "2 Li at 2.73 Å, 6 Au at 2.91 Å and 6 Al at 2.91 Å", "Au": "5 Al (3 at 2.57 and 2 at 2.73 Å) and 6 Li at 2.91 Å", "Al": "5 Au (3 at 2.57 and 2 at 2.73 Å) and 6 Li at 2.91 Å"}, "shortest_distances_of_other_pairs_Å": {"Au–Au": 3.76, "Al–Al": 3.76}, "lowest_mixture_of_other_formulas": [{"formula": "Li3Au4Al4", "space_group": "P2/m", "share_of_atoms": 0.611, "formation_energy_eV_per_atom": -0.546, "structure_is_from": "our own calculations"}, {"formula": "Li3Au2Al2", "space_group": "R-3m", "share_of_atoms": 0.389, "formation_energy_eV_per_atom": -0.534, "structure_is_from": "Alexandria"}], "energy_above_that_mixture_meV_per_atom": -3}, "notes_on_the_results": {"notes": ["Learned potentials relaxed some other structures of this formula and put them higher, and DFT didn't calculate them, so one may still be lower.", "The relaxed crystal is itself among the listed phases, one from OQMD.", "No lower state came from starting with parallel spins."]}, "run_times": {"relaxation_and_ground_state": ["The learned potential PET-MAD, first guess at the structure, which DFT may not use (6 atoms): 18 s on 4 vCPUs (AMD EPYC).", "Our DFT code, r²SCAN single point, 5 runs (6 atoms): from 5 s (448 k-points, light settings) to 9 s (5×5×5 k-mesh, spin-polarised) on 4 vCPUs (Intel Xeon), summing to 35 s.", "Our DFT code, r²SCAN relaxation (6 atoms, 567 k-points, 5 steps): 9 s on 4 vCPUs (Intel Xeon).", "Our DFT code, r²SCAN single point with band energies (6 atoms, 567 k-points, bands at 201 k-points): 11 s on 4 vCPUs (Intel Xeon).", "Our DFT code, r²SCAN single point with density of states (6 atoms, 294 k-points, 2,352-point k-mesh for the density of states): 11 s on 4 vCPUs (Intel Xeon).", "Our DFT code, r²SCAN+SOC single point with density of states (6 atoms, 294 k-points, 2,352-point k-mesh for the density of states): 9 s on 16 vCPUs (Intel Xeon).", "Together these used 8.0 vCPU-minutes."]}}